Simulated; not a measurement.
{"formula": "Ba4Rh3NbO12", "space_group": "R-3m", "property": "dilute substitutional solute", "of": {"solute": "Si"}, "method": {"name": "r²SCAN supercell, relaxed in a fixed cell and corrected for its strain", "program": "dft", "known_error": "In pure non-magnetic metals, plain r²SCAN missed 22 measured heats of solution by 0.13 eV on average and up to 0.5, 32 changes of volume by 0.6 Å³ and up to 3.8, with transition metals' the worst, and 18 bindings with a vacancy by 0.07 eV and up to 0.2, and all three heats at saturation were 0.3 to 0.7 eV too high; no compound was checked."}, "notes": ["An element's sites are numbered in the order in which the structure lists them."], "structure": {"cell": {"a": 5.776, "c": 28.353}, "sites": [["Ba", "6c", 0, 0, 0.2137], ["Ba", "6c", 0, 0, 0.3709], ["Rh", "3a", 0, 0, 0], ["Rh", "6c", 0, 0, 0.087], ["Nb", "3b", 0, 0, 0.5], ["O", "18h", 0.1584, 0.8416, 0.9565], ["O", "18h", 0.1636, 0.8364, 0.5398]], "relaxed_in": "r²SCAN", "starting_structure": "a guess, made by putting other elements into another crystal's structure, and relaxing or resizing it with learned potentials"}, "values": {"heat_of_solution_from_its_element_eV": null, "heat_of_solution_at_saturation_eV": null, "change_of_volume_Å3_per_solute_atom": null}, "ground_state": {"method": "r²SCAN", "program": "dft", "energy_above_hull_meV_per_atom": 0, "magnetic_order": "none"}, "notes_on_the_results": {"notes": ["One atom of Si took the place of one of Rh or Nb or Ba or O in a supercell of 60 atoms that repeats every 10.0 Å, and the atoms were relaxed in the fixed cell. Each of seven unlike sites was calculated.", "With the Si on Rh2, a check fails. It changes the moments of atoms over 5.6 Å away by up to 0.5 μB, so the supercell has left the crystal's magnetic state. So the numbers below are only as calculated, and none counts as a value.", "Its heat of solution on Rh1 is −7.41 eV, counted from Si (space group Fd-3m), so dissolving it gives off heat. That is for the growth of the host that favours the solute most, with a chemical potential, counted from the element at 0 K, of −1.62 eV for Rh, in equilibrium with O₂ gas at 1000 K and 1 bar, solid Ba₆Nb₂O₁₁ (structure by analogy) and solid Ba₅Rh₂O₉ (structure by analogy). The heat would be −7.07 eV on Rh2, −5.88 eV on Nb, −1.15 eV on Ba1, 0.01 eV on Ba2, 0.76 eV on O1 and 1.40 eV on O2, in the growth that favours each. So those differences needn't be site preferences. The Si prefers the site of Rh1 to that of Nb by 1.63 eV where the host is grown poorest in Rh, the site of Rh1 to that of Nb by 1.46 eV where it is poorest in Nb, and the site of Rh1 to that of Nb by 1.64 eV where it is poorest in Ba or O. At saturation the heat on Rh1 is 1.13 eV, with chemical potentials, counted from the elements at 0 K, of −7.77 eV for Si and −0.84 eV for Rh, in equilibrium with O₂ gas at 1000 K and 1 bar, solid Ba₂RhNbO₆ (structure by analogy), solid Ba₃Rh₁₄O₂₈ from the Materials Project and solid Ba₂SiO₄ from the Materials Project. That heat depends on how stable solid Ba₂RhNbO₆ really is, for which only a predicted structure was used. The higher the heat at saturation, the less dissolves.", "With the Si on Rh1, relaxing moves the nearest atoms: 6 O by 0.20 Å inwards. The Si stays on the site, and as nearest neighbours has 6 O at 1.81 Å. By the cell's stress and the host's bulk modulus, each atom of Si would shrink the crystal by 1.5 Å³, or 11% of a mean atom's volume. The Si itself has next to no moment. The cell has a net moment of 0.72 μB. The host's largest moments, up to 0.17 μB, are on 2 Rh at 2.5 Å from the solute's site. The heat is that of this magnetic state, though a real metal may screen such moments, and the functional may overstate them.", "On Ba2 the Si would change the volume by +14.8 Å³, ends 1.29 Å off the site, has a moment of 0.11 μB, and has 3 O at 1.72 Å. On O1 it would change the volume by +15.6 Å³, ends 0.79 Å off the site, has next to no moment, and has 2 O at 1.64 Å.", "With the Si on Nb, a check fails. It changes the moments of atoms over 5.8 Å away by up to 0.5 μB, so the supercell has left the crystal's magnetic state. With the Si on Ba1 or O2, a check fails. It changes the moments of atoms over 5.0 Å away by up to 0.4 μB, so the supercell has left the crystal's magnetic state. That bears only on a much dearer site's figure.", "No site between the atoms was calculated. Each cell was relaxed again after the Si had been pushed 0.3 Å off its place, so that no symmetry could hold it. That gained no more than 0.02 eV. A lower form may still have been missed. Zero-point motion and the entropy of vibrations are left out.", "The remaining notes are on the crystal's structure and ground state.", "The ground state's Fermi level lies about 0.3 eV below a gap of about 1.6 eV, with 2 holes between them for every 20 atoms."]}, "run_times": {"this_property": ["Choice of a supercell: 5 s on 16 vCPUs (Intel Xeon).", "r²SCAN single point, 17 runs: from 28 s (20 atoms, 576 k-points) to 13 min (60 atoms, 192 k-points, spin-polarised) on 16 vCPUs (Intel Xeon), summing to 68 min.", "r²SCAN relaxation in a fixed cell, 28 runs (60 atoms, 3×3×3 k-mesh): from 30 s (6 steps) to 6.4 min (spin-polarised, 6 steps) on 16 vCPUs (Intel Xeon), summing to 73 min.", "Together these used 38 vCPU-hours.", "Its runs, timed or not, include those on the perfect crystal, but not any shared ones behind its elements' energies and its competing phases."]}}